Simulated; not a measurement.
{"formula": "La5Zn4In", "space_group": "P4/mmm", "property": "plasma frequency and Fermi velocity", "method": {"name": "r²SCAN", "program": "The DFT code and BoltzTraP2 26.3.1", "known_error": "In our tests on 28 metals, its plasma frequencies missed the measured ones by 13% in the median and were mostly too high, most of all in the magnets Fe and FeSn, at 1.7 and 2.6 times the measured."}, "notes": ["BoltzTraP2 interpolated the bands from 1296 irreducible k-points. The sums over the Fermi surface are at 300 K, without spin–orbit coupling. The plasma frequency is Drude's, unscreened. All electrons are taken to have one mean free path λ, which isn't calculated. Correlations that make electrons heavier are left out.", "These are the figures of the magnetic order that is given, and can change much with that order."], "caution": "The crystal's structure or ground state is in some doubt; see the notes after the results.", "values": {"plasma_frequency_eV": 3.61, "rms_fermi_velocity_1e5_m_per_s": 3.89, "resistivity_times_mean_free_path_1e-16_ohm_m2": 18.1, "lowest_plasma_frequency_eV": 3.42, "highest_plasma_frequency_eV": 3.7, "resistivity_times_mean_free_path_along_best_axis_1e-16_ohm_m2": 16.7, "resistivity_times_mean_free_path_along_worst_axis_1e-16_ohm_m2": 21.7, "spin_polarisation_of_current_percent": -5}, "structure": {"cell": {"a": 3.766, "c": 19.271}, "sites": [["La", "1a", 0, 0, 0], ["La", "2g", 0, 0, 0.1945], ["La", "2g", 0, 0, 0.3872], ["Zn", "2h", 0.5, 0.5, 0.0976], ["Zn", "2h", 0.5, 0.5, 0.2901], ["In", "1d", 0.5, 0.5, 0.5]], "relaxed_in": "r²SCAN", "starting_structure": "a calculated one from the Alexandria database"}, "ground_state": {"method": "r²SCAN", "program": "dft", "energy_above_hull_meV_per_atom": 12, "magnetic_order": "ferromagnetic", "kind_of_order_is_decided_in_this_method": false}, "notes_on_the_results": {"notes": ["The plasma frequency is 3.70 eV in the ab plane and 3.42 along c, with a root mean square of 3.61.", "The resistivity times λ is 16.7 × 10⁻¹⁶ Ω m² in the ab plane and 21.7 along c, with a harmonic mean of 18.1.", "The mean plasma frequency is 2.49 eV for the majority spin and 2.61 eV for the minority spin, which add in squares. In these sums the two spins have 0.46 and 0.44 states per eV and atom, with root-mean-square velocities of 3.75 and 4.03 × 10⁵ m/s. With one relaxation time, the current's spin polarisation is 5%, in favour of the minority spin.", "The remaining notes are on the crystal's structure and ground state.", "The magnetic order is undecided, since the lowest states are too close to rank with confidence. DFT often gives a metal weak moments that the real one lacks, so this one's may not be real."]}, "run_times": {"this_property": ["r²SCAN single point with band energies, 10 runs (10 atoms, 507 k-points, spin-polarised): from 24 s (bands at 100 k-points) to 66 s (bands at 648 k-points) on 16 vCPUs (AMD EPYC), summing to 8.2 min.", "BoltzTraP2, band interpolation and Boltzmann transport, 5 runs (10 atoms, 22 bands): from 10 s (44 irreducible k-points) to 31 s (1,296 irreducible k-points) on 4 vCPUs (AMD EPYC), summing to 84 s.", "Together these used 2.3 vCPU-hours."]}}